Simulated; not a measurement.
{"formula": "TlSc2PuO8", "space_group": "Cmmm", "property": "orbital make-up of the electronic states", "method": {"name": "r²SCAN, with Löwdin's projections of the states", "program": "our DFT code", "known_error": "In our tests on 61 crystals, our DFT code and VASP agreed within 0.05 eV on a centre and 1 point on a share nine times in ten, but another choice of orbitals often changes a share by 10 to 60% of itself, and typically moves a centre by 0.1 eV, or by 0.3 for an early metal's d and 0.7 for a metal's p."}, "notes": ["Our DFT code projects the states on free atoms' orbitals, made orthogonal by Löwdin's method, and our own script averages over energy, so counts and shares are approximate.", "A shell's centre is the mean energy of the middle 80% of its filled states, over all its element's atoms, and its marks are the means around their 10% and 90% points. Its count includes its share of the bonds, so a formally empty shell has one too.", "What a shell has below the lowest energy that is counted, as in the 2s bands of N, O and F, is left out, so its count can be short.", "Energies are from the valence-band top, and states are counted down to −12 eV, or −17 for Tl 6s. A shell may have gaps between its marks, so its centre is a mean and needn't be a level. Weight in a distant band can pull a mark far out, and the centre too.", "In reality the 5f states of Pu are much changed by spin–orbit coupling and by correlation, which are left out, so their figures are only a rough guide.", "The shares of the highest filled and the lowest empty state are means over any states that are degenerate with them. Those within 0.3 eV can differ, since a flatter band nearby can outweigh that state.", "The rest of the states lies in shells that aren't named, such as most elements' outer s, or in no orbital, as between the atoms. Most metals' empty p shells aren't projected on, so their neighbours' counts and shares take in part of that weight.", "The d shells of Sc and Pu are wide enough to take in part of the neighbours' states, so their weight in the filled states can be too high.", "These states are calculated without spin–orbit coupling, which would split Tl 6p.", "The remaining notes are on the crystal's structure and ground state.", "A partly filled 5f shell has several states in r²SCAN, and a calculation can end in one that is up to 0.1 eV per atom above the lowest, with another gap and another ranking of the magnetic orders.", "r²SCAN puts the filled 5f levels of plutonium too high and the empty ones too low, so the real gap may be much wider than r²SCAN's, as it was by 1.5 to 2 eV in our tests of three dioxides.", "With spin–orbit coupling a gap in r²SCAN is usually too narrow, so it needn't be nearer the real one than the gap without.", "r²SCAN can choose the wrong magnetic order, or give one to a crystal that really has none."], "caution": "The crystal's structure or ground state is in some doubt; see the notes after the results.", "values": {"filled_shells": {"Tl 6s": {"electrons_per_atom": 0.7, "centre_eV": -5.33, "lower_mark_eV": -6.0, "upper_mark_eV": -1.8}, "Tl 6p": {"electrons_per_atom": 0.6, "centre_eV": -3.13, "lower_mark_eV": -4.2, "upper_mark_eV": -1.5}, "Sc 3d": {"electrons_per_atom": 1.1, "centre_eV": -2.64, "lower_mark_eV": -4.3, "upper_mark_eV": -1.1}, "Pu 6d": {"electrons_per_atom": 1.6, "centre_eV": -3.71, "lower_mark_eV": -5.1, "upper_mark_eV": -2.0}, "Pu 5f": {"electrons_per_atom": 4.7, "centre_eV": -2.03, "lower_mark_eV": -3.5, "upper_mark_eV": -0.8}, "O 2p": {"electrons_per_atom": 4.7, "centre_eV": -2.24, "lower_mark_eV": -4.2, "upper_mark_eV": -0.7}}, "shares_within_0.3_eV_of_the_valence_band_top_percent": {"O 2p": 91, "Pu 5f": 3, "Sc 3d": 1, "the rest": 5}, "shares_within_0.3_eV_of_the_conduction_band_bottom_percent": {"Pu 5f": 76, "O 2p": 17, "Sc 3d": 3, "Tl 6s": 1, "the rest": 2}, "shares_of_the_highest_filled_state_percent": {"O 2p": 90, "Pu 5f": 2, "Sc 3d": 1, "the rest": 7}, "shares_of_the_lowest_empty_state_percent": {"Pu 5f": 74, "O 2p": 15, "Tl 6s": 4, "Sc 3d": 3, "the rest": 3}}, "structure": {"cell": {"a": 6.682, "b": 6.953, "c": 6.746}, "sites": [["Tl", "2a", 0, 0, 0], ["Sc", "4l", 0, 0.5, 0.243], ["Pu", "2d", 0, 0, 0.5], ["O", "4g", 0.3104, 0, 0], ["O", "4h", 0.2973, 0, 0.5], ["O", "8n", 0, 0.1997, 0.2849]], "relaxed_in": "r²SCAN", "starting_structure": "a calculated one from the Alexandria database"}, "ground_state": {"method": "r²SCAN", "program": "our DFT code", "energy_above_hull_meV_per_atom": 80, "magnetic_order": "antiferromagnetic"}, "notes_on_the_results": {"notes": ["The remaining notes are on the crystal's structure and ground state.", "The ground state's moments on plutonium are the spins alone, without the orbital moments that spin–orbit coupling brings. The real moments on plutonium, and their order, may be quite different, or they may vanish."]}, "run_times": {"this_property": ["Our DFT code, r²SCAN single point with density of states (24 atoms, 60 k-points, 648-point k-mesh for the density of states, spin-polarised): 40 s on 16 vCPUs (AMD EPYC)."]}}